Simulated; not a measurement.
{"formula": "SnP3O9", "space_group": "P312", "property": "large polarons", "method": {"name": "r²SCAN, by Fröhlich's model and Feynman's solution of it, from the band masses, the Born charges and the vibrations at Γ", "program": "dft", "known_error": "In our tests on six simple semiconductors and halides, the electrons' coupling lay within 20% of the value that follows from measurements in five (listed by Devreese, arXiv:cond-mat/0004497) and was half of it in CuCl (whose measured phonon we took from memory), and holes, edges of d or f bands and compounds of Pb, Bi or Po weren't tested."}, "notes": ["Spin–orbit coupling is left out. Where an edge is made of the levels of Sn, other than s levels, it can change that carrier's mass severalfold, and the other values change with the mass.", "Masses are in electron masses, at the polar phonons' energy from each band edge, and α is the Fröhlich coupling. The model leaves out short-range forces, which can trap a carrier whatever its α.", "The remaining notes are on the crystal's structure and ground state.", "The gap in r²SCAN is typically 20 to 30% too narrow, by our tests."], "caution": "Some of these results are doubtful; see the notes after them.", "values": {"electron_frohlich_coupling": 5.93, "electron_polaron_binding_meV": null, "electron_polaron_mass_m_e": null, "hole_frohlich_coupling": 34.1, "hole_polaron_binding_meV": null, "hole_polaron_mass_m_e": null, "mean_longitudinal_polar_phonon_meV": 46}, "structure": {"cell": {"a": 6.854, "c": 10.44}, "sites": [["Sn", "1a", 0, 0, 0], ["Sn", "1b", 0, 0, 0.5], ["P", "6l", 0.1238, 0.3957, 0.2786], ["O", "6l", 0.0542, 0.3056, 0.1485], ["O", "6l", 0.102, 0.4881, 0.6963], ["O", "6l", 0.2443, 0.0014, 0.39]], "relaxed_in": "r²SCAN", "starting_structure": "a calculated one from the Materials Project"}, "ground_state": {"method": "r²SCAN", "program": "dft", "energy_above_hull_meV_per_atom": 34, "magnetic_order": "none"}, "notes_on_the_results": {"notes": ["ε∞ is 2.41 and ε₀ is 7.30, and 1/ε∞ − 1/ε₀, as a mean over directions, is 0.274. The longitudinal polar modes that screen most lie between 15 and 160 meV. One mean stands for them only roughly.", "Electrons, at A: the conductivity mass is 1.3, and α uses ⟨√m⟩² = 1.3. Summed over the polar modes, α is 5.93, and with a mean phonon of 46 meV the length √(ħ/2mω) is 8.1 Å. The polaron is bound by 305 meV, and its mass is 8.4. The polaron's binding and mass count as no value, since so strongly coupled a carrier may well trap itself and hop, which a large polaron's model doesn't describe.", "Holes, at L: the conductivity mass is 20, and α uses ⟨√m⟩² = 46. Summed over the polar modes, α is 34.12, and with a mean phonon of 48 meV the length √(ħ/2mω) is 1.3 Å. The polaron is bound by 6090 meV, and its mass is 880000. With the band's anisotropy, the coupling is taken to add to the polaron's mass as α = 38.79 would in a round band. By direction and band, the masses run from about 14 to 280 or more, so one mass stands for them only roughly. The polaron's binding and mass count as no value, since so strongly coupled a carrier may well trap itself and hop, which a large polaron's model doesn't describe.", "The lowest vibration at Γ, at 6 cm⁻¹, is too near zero to tell whether the crystal would distort.", "The stiffness against its softest strain is too small, or too uncertain, to tell whether the structure is mechanically stable.", "The remaining notes are on the crystal's structure and ground state.", "Learned potentials relaxed some other structures of this formula and put them higher, and DFT didn't calculate them, so one may still be lower."]}, "run_times": {"this_property": ["r²SCAN DFPT Γ-point phonons, permittivity and Born charges with their ground state (26 atoms, 24 k-points, further k-points of its own for the field's response): 52 s on 16 vCPUs (AMD EPYC).", "r²SCAN single point with band energies, 2 runs (26 atoms, 24 k-points): 19 s (bands at 56 k-points) and 74 s (bands at 98 k-points) on 16 vCPUs (AMD EPYC).", "Together these used 39 vCPU-minutes."]}}